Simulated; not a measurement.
{"formula": "C6H4N2O4", "space_group": "P2_1/c", "property": "electric field gradients and quadrupole couplings", "method": {"name": "r²SCAN+rVV10", "program": "dft", "known_error": "In our tests on 74 crystals, 83 quadrupole couplings of various elements lay typically 10% from the measured ones, and within 25% four times in five, though small ones can be far off."}, "notes": ["The gradients are for atoms at rest. Vzz is the tensor's principal value of largest size. A coupling is the size of eQVzz/h, for the isotope's tabulated quadrupole moment Q (Stone, IAEA, INDC(NDS)-0833, 2021). A site's number counts its element's sites in the structure's order.", "Our tests had no ²H, and no ¹⁴N in a molecule. Where water or a CH₃, NH₃ or NH₄ group turns, a measured coupling is an average, and can be far smaller.", "The remaining notes are on the crystal's structure and ground state.", "In a crystal of molecules, the gap in r²SCAN+rVV10 was typically 35 to 45% narrower than by G₀W₀ in our tests."], "structure": {"cell": {"a": 5.616, "b": 5.323, "c": 11.836, "beta": 115.97}, "sites": [["C", "4e", 0.0237, 0.1928, 0.4314], ["C", "4e", 0.2256, 0.589, 0.1038], ["C", "4e", 0.2499, 0.109, 0.5337], ["H", "4e", 0.3951, 0.6599, 0.1845], ["H", "4e", 0.4388, 0.1989, 0.5583], ["O", "4e", 0.1539, 0.5037, 0.7225], ["O", "4e", 0.2727, 0.0317, 0.8766], ["N", "4e", 0.0496, 0.0994, 0.8564]], "relaxed_in": "r²SCAN+rVV10", "starting_structure": "a measured one from the Crystallography Open Database"}, "values": {"sites": {"C1": {"Vzz_1e21_V_per_m2": -3.28, "asymmetry": 0.43}, "C2": {"Vzz_1e21_V_per_m2": 3.44, "asymmetry": 0.3}, "C3": {"Vzz_1e21_V_per_m2": 3.36, "asymmetry": 0.31}, "H1": {"Vzz_1e21_V_per_m2": 2.86, "asymmetry": 0.04, "isotope": "2H", "quadrupole_coupling_size_MHz": 0.198, "highest_NQR_line_MHz": 0.151}, "H2": {"Vzz_1e21_V_per_m2": 2.79, "asymmetry": 0.04, "isotope": "2H", "quadrupole_coupling_size_MHz": 0.193, "highest_NQR_line_MHz": 0.146}, "O1": {"Vzz_1e21_V_per_m2": -22.2, "asymmetry": 0.65, "isotope": "17O", "quadrupole_coupling_size_MHz": 13.8, "highest_NQR_line_MHz": 3.86}, "O2": {"Vzz_1e21_V_per_m2": -22.4, "asymmetry": 0.62, "isotope": "17O", "quadrupole_coupling_size_MHz": 13.9, "highest_NQR_line_MHz": 3.91}, "N": {"Vzz_1e21_V_per_m2": -2.41, "asymmetry": 0.04, "Vzz_axis": "at 61° to its shortest bond (to O)", "isotope": "14N", "quadrupole_coupling_size_MHz": 1.19, "highest_NQR_line_MHz": 0.906}}}, "ground_state": {"method": "r²SCAN+rVV10", "program": "dft", "energy_above_hull_meV_per_atom": 597, "magnetic_order": "none"}, "notes_on_the_results": {"notes": ["Among the atoms of N, Vzz lies along 2 different directions.", "By Löwdin's projections, N's p orbital along the axis of Vzz holds 1.13 electrons, and the two across it 1.05 each on average. These counts move charge from anions to cations, so they compare only between sites with like neighbours, and to about 0.03 electron. In our tests an imbalance of under 0.2 electron followed the gradient poorly."]}, "run_times": {"this_property": ["r²SCAN+rVV10 single point with electric field gradients (32 atoms, 147 k-points): 11 s on 16 vCPUs (AMD EPYC).", "r²SCAN+rVV10 single point (32 atoms, 147 k-points): 25 s on 16 vCPUs (Intel Xeon).", "Together these used 9.6 vCPU-minutes."]}}